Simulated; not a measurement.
{"formula": "PtAgB", "space_group": "R-3m", "property": "Bader charges", "method": {"name": "r²SCAN, with Bader's analysis of the density", "program": "our DFT code", "known_error": "In our tests on over 100 crystals, our DFT code's and VASP's mean charges of an element differed by 0.01 e in the median, and by about 0.3 e at most, in perchlorates, where our DFT code's match a calculation with all the electrons."}, "notes": ["A Bader charge is not an oxidation state: in a salt it's usually smaller, and in an alloy it also counts how the atoms share the space.", "Our own script averages the atoms' charges, and gives any maximum of the density on a bond between two like atoms of a non-metal or metalloid to those atoms.", "Electrons between the atoms, as in an electride, count as an atom's unless the density has a maximum there.", "The values leave out spin–orbit coupling."], "structure": {"cell": {"a": 3.096, "c": 29.99}, "sites": [["Pt", "6c", 0, 0, 0.1123], ["Ag", "6c", 0, 0, 0.3709], ["B", "6c", 0, 0, 0.1837]], "relaxed_in": "r²SCAN", "starting_structure": "a calculated one from the Alexandria database"}, "values": {"mean_charges_e": {"Pt": -0.56, "Ag": 0.0, "B": 0.56}, "mean_basin_volumes_Å3": {"Pt": 17.7, "Ag": 18.1, "B": 5.7}}, "ground_state": {"method": "r²SCAN", "program": "our DFT code", "energy_above_hull_meV_per_atom": 31, "magnetic_order": "none"}, "run_times": {"this_property": ["Our DFT code, r²SCAN single point with Bader charges (6 atoms, 1,024 k-points): 18 s on 4 vCPUs (AMD EPYC)."]}}